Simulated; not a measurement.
{"formula": "Zr4MnIr3", "space_group": "I4/mmm", "property": "optical response and colour of a metal", "method": {"name": "r²SCAN", "program": "dft", "known_error": "In our tests on 21 metals, its reflectance near 633 nm missed the measured one by 4 percentage points in the median, but by 19 to 28 in copper, TiN and AuAl₂, and in an earlier test by 38 in VN."}, "notes": ["The spectrum is that of independent particles, without local fields or spin–orbit coupling. The free electrons' damping isn't calculated, but taken as 0.1 eV. The transitions between bands are smeared by 0.1 eV, and their lifetimes, which would smooth peaks and dips, are left out.", "A reflectance is a flat surface's at normal incidence, and the colour is that of its mirror reflection in daylight. They and ε are means over polarisations. The film is free-standing and has that mean ε, and the sunlight is AM1.5G. The sphere is far smaller than the wavelength, and a value for a range is a mean over photon energy. The dip is the lowest clear local minimum from 390 to 750 nm, and its place is only rough.", "These are the figures of the magnetic order that is given, and can change much with that order. The plasma energy and colour can be far off if the moments are false.", "The lowest plasmon is taken as the first energy at which ε₁ rises through zero with an ε₂ under 2, or under 5 if that zero is sharp. The strongest peak of energy loss can lie far higher. Over 8 eV ε₁ often grazes zero, so the plasmon can be many eV wide, and another zero could have counted. Its energy hasn't been tested against measurement.", "The remaining notes are on the crystal's structure and ground state.", "r²SCAN can give a metal moments that are too large, or that the real one lacks, and can choose the wrong order."], "values": {"unscreened_plasma_energy_of_free_electrons_eV": 3.96, "least_unscreened_plasma_energy_over_polarisations_eV": 3.54, "polarisation_of_plasmon_and_onset": "across c", "lowest_plasmon_eV": 13.92, "interband_onset_eV": null, "reflectance_percent": {"450 nm": 44, "550 nm": 53, "633 nm": 59, "650 nm": 60}, "permittivity_at_633_nm": {"ε1": -5.2, "ε2": 19}, "dip_in_reflectance": {"wavelength_nm": 410, "reflectance_percent": 39}, "interband_ε2": {"0.5 eV": 99, "0.75 eV": 65, "1 eV": 42, "1.25 eV": 29, "1.5 eV": 26, "2 eV": 19, "3 eV": 11, "5 eV": 13}, "plasmonic_quality_−ε1/ε2_at_633_nm": 0.27, "colour_CIELAB": {"L*": 78, "a*": 1, "b*": 10, "C*": 10}, "sunlight_absorbed_by_an_opaque_piece_percent": 39, "daylight_through_a_10_nm_film_percent": 28, "width_of_hyperbolic_range_eV": 0.0, "absorption_of_a_small_sphere_in_water_um2_per_um3": {"400 to 700 nm": 17, "700 to 1350 nm": 4.8}, "mean_interband_ε2_from_800_to_2500_nm": 48}, "structure": {"cell": {"a": 4.694, "c": 13.118}, "sites": [["Zr", "8g", 0, 0.5, 0.1256], ["Mn", "2a", 0, 0, 0], ["Ir", "2b", 0, 0, 0.5], ["Ir", "4e", 0, 0, 0.2339]], "relaxed_in": "r²SCAN", "starting_structure": "a calculated one from the Alexandria database"}, "ground_state": {"method": "r²SCAN", "program": "dft", "energy_above_hull_meV_per_atom": 114, "magnetic_order": "ferromagnetic"}, "notes_on_the_results": {"notes": ["The free electrons' plasma energy is 3.96 eV (4.1 across c and 3.5 along c). The plasmon is given for light polarised across c, where the crystal conducts best. That polarisation's ε₁ first rises through zero at 2.47 eV, but with an ε₂ of 13 that is too damped to count as a plasmon. The lowest zero that is sharp, or has little loss, is the plasmon at 13.92 eV.", "Up to 8 eV, the mean ε₂ of the transitions between bands has a local peak of 16 at 4.4 eV. For light polarised across c, the ε₂ of the transitions between bands is already over 1 at 0.3 eV, the lowest energy that is looked at, so no onset is given. A clear window, in which it stays under 1 just above the plasmon, is looked for only where the plasmon lies under 5 eV.", "The absorption of a small sphere of it in water has no strong, clear peak between 0.5 and 5 eV, but rises to 40 μm² per μm³ by 5 eV. The sphere's plasmon needs ε₁ near −3.5 and a small ε₂.", "From 2.48 eV to 2.82 eV, ε₁ is negative for one polarisation and positive for another, and that is the widest of several such stretches. But to count as hyperbolic it has to be larger in size than ε₂ in both, and no such range is 0.05 eV wide. Within that stretch it comes nearest at 2.74 eV, where ε is 0.74 + 12i across c and −0.76 + 11i along c."]}, "run_times": {"this_property": ["r²SCAN single point with independent-particle optics (8 atoms, 784 k-points, 392-point k-mesh for the optics, 144 bands, k·p interpolation between the k-points, spin-polarised): 2.9 min on 4 vCPUs (Intel Xeon)."]}}